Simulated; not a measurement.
{"what": "the Al 2p, In 3d and O 1s XPS lines at a defect", "defect": "a vacancy of O", "place": "1.2 Å into the amorphous Al₂O₃ from interface 1, bixbyite In₂O₃(001) under amorphous Al₂O₃", "stack": "amorphous Al₂O₃ on bixbyite In₂O₃(001)", "series": ["XPS lines: the O vacancy in a stack of amorphous Al₂O₃ on bixbyite In₂O₃(001), by its depth at interface 1, bixbyite In₂O₃(001) under amorphous Al₂O₃"], "model": "The clean cell has 230 atoms and is 10.2 × 10.2 Å in the plane. It repeats 15 Å of bixbyite In₂O₃ and 12 Å of amorphous Al₂O₃, with no vacuum. The periodic stack has 15 Å of bixbyite In₂O₃(001), at its own lattice, and 12 Å of amorphous Al₂O₃, with two abrupt interfaces and no hydrogen. The glass was melted and quenched between the crystal's faces, with springs to keep the crystal whole, on the learned potential NEP89, and then annealed on the learned potential PET-MAD, while a restraint kept the layers from polarising along the normal. This one was chosen from 8 that r²SCAN relaxed, by their energies, gaps, built-in fields and odd coordinations. r²SCAN aged it by keeping whichever of 140 local disturbances lowered it, and relaxed its atoms and its period. It is one model of many possible local structures. The disorder of so small a cell leaves a built-in field of about 0.5 V/nm in the film, in HSE06, which shifts its levels with depth.", "method": "XPS binding energies by ΔSCF in VASP 6.6.1, with plane waves to 420 eV and PAW potentials, in the screened hybrid HSE06, the meta-GGA r²SCAN and the GGA PBEsol, each self-consistent. A binding energy is the total energy with one core electron taken from one atom, less the ground state's, with the atoms held. The valence electrons relax about the hole. The hole is spherical and has no spin, and the other core electrons are frozen, so there are no multiplets, spin–orbit splittings, satellites or widths. The structures were relaxed beforehand in our DFT code's HSE06. The runs have the one k-point (¼, ¼, ¼). The electron leaves the cell, and the hole's periodic images are removed by this study's own solution of Komsa and Pasquarello's model, with the layers' calculated optical permittivities. That leaves a lone hole at its nearest interface, with the thick layer on each side going on for ever, and with any layer of under 8.5 Å between them as it is. No layer has free carriers. The defect has the lowest form that a search found near its site, from starts that were built by rule or proposed by learned potentials. It's named as it was built, and its bonds show what it became. Only a few of the added and near atoms have a hole. Most near ones were picked for a bond to an added atom or for the largest change of their potential in our DFT code, so they aren't typical. Each charge has the spin that a search for lower electronic states found in our DFT code, and keeps it with the hole. Of the charges that stayed at the defect, those given are up to three that HSE06 has lowest as the Fermi level crosses the upper half of the gap of bixbyite In₂O₃, with the one at its top, and the neutral one of a bare O vacancy. None under −4 was tried, and those over +4 only for some impurities and added protons. The defect's own images are removed by that model too, with static permittivities, and its cell is lined up with the clean stack at the far atoms. The PAW files are Al_GW, In_d and O. VASP's warning from BRMIX comes once, as a charged cell's run starts from neutral atoms' densities, and is harmless there. Where mixing didn't settle, a run went on by direct minimisation, and any error from FEXCP is that first try's.", "known_errors": "Against measurements, this study's HSE06 values (r²SCAN's at metals) were off on average by 0.32 eV (28.4%) in 55 shifts of atoms at interfaces or defects (with the right sign in 50 of the 51 of 0.3 eV or more), 0.33 eV (12.1%) in 16 shifts between layers (with the right sign in 16 of the 16 of 0.3 eV or more) and 0.42 eV (42% of a typical shift of 1 eV) in 38 lines counted from another element's or from a metal's Fermi level. Our marks are 25% with nine right signs in ten for each of the first two groups, and 0.5 eV for the third. By those, the first misses. Without GeO₂'s values, whose miss led us to change Ge's PAW file, the first group was 0.29 eV (26.6%) off, and the first misses. 49 more measured values have no calculated one. A measured peak's assignment to a bonding is itself often inferred, and some were measured on another shell, as Ga's and Ge's 3d. Of the shifts in the first two groups, In's 2 were 0.20 eV (41%) off, too small; O's 12 were 0.50 eV (32.1%) off. As a test of the frozen core, HSE06's shifts between gas molecules were set against all-electron ΔSCF in PySCF: Al 2p was, on average over 2 shifts, 0.15 eV (12%) off; In 3d was, in one shift, within 0.01 eV (1%); O 1s was, on average over 15 shifts, 0.02 eV (1%) off. In r²SCAN, a cell of twice the area moved six shifts in three clean stacks by up to 0.04 eV (4% of a shift of 1 eV), and a 4 × 4 mesh of k-points by up to 0.01. A shift between two layers includes this model's interface dipole. Its error can only be judged from the band offsets, which have the functional's own error too. Over this study's defects the size checks average 0.02, 0.03 and 0.07 eV at charges 0, ±1 and ±2 (about 9, 3 and 6% of the initial-state changes), though far-reaching forms have none. At ±3 and ±4, where few have one, the correction for the defect's images averages 0.4 eV (25%). No higher charge has one, so those are the least sure. ", "conventions": "A shift is positive where the binding energy is higher, and counts from a layer's mean line in the clean stack: Al 2p from that of the amorphous Al₂O₃ and In 3d and O 1s from that of the bixbyite In₂O₃. A mean line is that of the layer's regular inner atoms, with their mean initial state and the mean screening of up to three of them. A shift's initial-state part is that of the core's Kohn–Sham level in the ground state, and its final-state part is the rest, which comes from how the hole is screened. Each binding energy is calculated as a difference from the same line in a gas, and put on an absolute scale by the measured Al 2p at 79.33 eV in Al(C₅H₇O₂)₃ (as given in Schaaf, Lawrence Berkeley Laboratory preprint LBL-4176, 1975, on an old scale that is probably about 0.2 eV low) and O 1s at 539.9 eV in H₂O (as given in Huang, J. Chem. Theory Comput., 20, 7990, 2024). A shift uses no measured value. The valence edge of bixbyite In₂O₃ is its bulk's, at the layer's middle in the clean stack, in each functional's own bands, and a crystal's includes spin–orbit coupling. Its distance from this cell's last filled level is our DFT code's, with r²SCAN's for PBEsol. A measurement from the Fermi level is higher by that level's height over the edge. An IAO charge is an atom's charge in our DFT code's intrinsic atomic orbitals, in HSE06, without the hole. Atoms keep their numbers in the clean stack. A depth counts from the plane that divides two layers, which an interface's own atoms can lie on either side of. Interface 1 is bixbyite In₂O₃(001) under amorphous Al₂O₃. Interface 2 is bixbyite In₂O₃(001) over amorphous Al₂O₃. Added atoms follow the last. A change is an atom's binding energy with the defect, less its own in the clean stack. Places in Å count from the defect's centre, with z across the layers. A size check is what a cell of twice the area, relaxed again, would add to a line's initial-state part, going by the potential at that atom in our DFT code's HSE06. The values don't include it.", "mean_lines_of_the_clean_stack": [{"line": "In 3d", "layer": "bixbyite In₂O₃", "inner_atoms": 32, "of_which_a_hole_counts_in_the_mean": 3, "shift_eV": "the zero", "In 3d binding energy from the valence edge of bixbyite In₂O₃, less that of gaseous InCl₃ from the vacuum, eV": {"HSE06": -11.67, "r²SCAN": -11.04, "PBEsol": -10.78}, "standard_deviation_of_their_initial_state_shifts_in_PBEsol_eV": 0.08, "slope_of_the_layer's_initial_state_shifts_along_z_in_PBEsol_eV_per_nm": -0.09, "part of the line that is screening by the other layers, in the continuum model, eV": 0.03}, {"line": "O 1s", "layer": "bixbyite In₂O₃", "inner_atoms": 36, "of_which_a_hole_counts_in_the_mean": 3, "shift_eV": "the zero", "O 1s binding energy from the valence edge of bixbyite In₂O₃, eV": {"HSE06": 527.18, "r²SCAN": 527.84, "PBEsol": 528.2}, "standard_deviation_of_their_initial_state_shifts_in_PBEsol_eV": 0.05, "slope_of_the_layer's_initial_state_shifts_along_z_in_PBEsol_eV_per_nm": -0.09, "part of the line that is screening by the other layers, in the continuum model, eV": 0.02}, {"line": "Al 2p", "layer": "amorphous Al₂O₃", "inner_atoms": 26, "of_which_a_hole_counts_in_the_mean": 3, "shift_eV": "the zero", "Al 2p binding energy from the valence edge of bixbyite In₂O₃, eV": {"HSE06": 71.86, "r²SCAN": 72.52, "PBEsol": 72.75}, "standard_deviation_of_their_initial_state_shifts_in_PBEsol_eV": 0.36, "slope_of_the_layer's_initial_state_shifts_along_z_in_PBEsol_eV_per_nm": -0.27, "part of the line that is screening by the other layers, in the continuum model, eV": -0.06}, {"line": "O 1s", "layer": "amorphous Al₂O₃", "inner_atoms": 31, "of_which_a_hole_counts_in_the_mean": 3, "shift_eV": {"HSE06": 1.03, "r²SCAN": 1.11, "PBEsol": 1.05}, "O 1s binding energy from the valence edge of bixbyite In₂O₃, eV": {"HSE06": 528.22, "r²SCAN": 528.95, "PBEsol": 529.25}, "standard_deviation_of_their_initial_state_shifts_in_PBEsol_eV": 0.43, "slope_of_the_layer's_initial_state_shifts_along_z_in_PBEsol_eV_per_nm": -0.27, "part of the line that is screening by the other layers, in the continuum model, eV": -0.06}], "the_same_atoms_in_the_clean_stack": [{"atom": "Al147", "place": "1.7 Å into the amorphous Al₂O₃ from interface 1", "bonds_angstrom": {"O193": 1.761, "O120": 1.819, "O119": 1.832, "O178": 1.95, "O114": 1.978}, "iao_charge": 1.31, "Al 2p shift, eV": {"HSE06": -0.21, "r²SCAN": -0.21, "PBEsol": -0.22}, "parts_of_PBEsol's_shift_eV": {"initial_state": -0.15, "final_state": -0.07}}, {"atom": "In48", "place": "0.7 Å into the bixbyite In₂O₃ from interface 1", "bonds_angstrom": {"O172": 2.104, "O100": 2.113, "O114": 2.169, "O97": 2.179, "O206": 2.282, "O193": 2.379}, "iao_charge": 1.26, "In 3d shift, eV": {"HSE06": 0.12, "r²SCAN": 0.13, "PBEsol": 0.13}, "parts_of_PBEsol's_shift_eV": {"initial_state": 0.03, "final_state": 0.1}}, {"atom": "O227", "place": "0.1 Å into the bixbyite In₂O₃ from interface 1", "bonds_angstrom": {"Al140": 1.722, "In41": 2.084, "In44": 2.123}, "bond_angles_degrees": [106, 113, 125], "iao_charge": -0.86, "O 1s shift, eV": {"HSE06": -0.24, "r²SCAN": -0.2, "PBEsol": -0.19}, "parts_of_PBEsol's_shift_eV": {"initial_state": -0.88, "final_state": 0.69}}, {"atom": "O114", "place": "at interface 1", "bonds_angstrom": {"Al143": 1.926, "Al147": 1.978, "In43": 2.144, "In48": 2.169}, "iao_charge": -0.83, "O 1s shift, eV": {"HSE06": 0.63, "r²SCAN": 0.64, "PBEsol": 0.63}, "parts_of_PBEsol's_shift_eV": {"initial_state": -0.01, "final_state": 0.64}}], "with_the_defect": [{"charge": "+2", "net_spin_moment_mu_B": 0, "Fermi levels at which our DFT code's HSE06 has it lowest of the charges that stayed at the defect, in eV over the valence edge of bixbyite In₂O₃ where that layer comes nearest, in a gap of 2.6 eV": [0.0, 2.6], "place": "1.2 Å into the amorphous Al₂O₃ from interface 1", "new_bonds_angstrom": {"Al143–O199": 1.91, "Al151–O227": 1.79}, "broken_bonds_angstrom": {"In43–O114": 3.52, "O113–Al143": 3.45}, "atoms_with_a_hole": [{"atom": "Al147", "which": "2.1 Å from the defect's centre", "place": "2.0 Å into the amorphous Al₂O₃ from interface 1", "bonds_angstrom": {"O119": 1.746, "O120": 1.763, "O114": 1.771, "O178": 1.807}, "iao_charge": 1.37, "Al 2p shift, eV": {"HSE06": 0.96, "r²SCAN": 0.9, "PBEsol": 0.81}, "parts_of_PBEsol's_shift_eV": {"initial_state": 0.84, "final_state": -0.03}, "change_eV": {"HSE06": 1.17, "r²SCAN": 1.11, "PBEsol": 1.03}, "parts_of_PBEsol's_change_eV": {"initial_state": 0.99, "final_state": 0.04}, "size_check_eV": 0.13}, {"atom": "In48", "which": "2.5 Å from the defect's centre", "place": "0.9 Å into the bixbyite In₂O₃ from interface 1", "bonds_angstrom": {"O172": 2.057, "O100": 2.061, "O97": 2.105, "O114": 2.109, "O206": 2.377}, "iao_charge": 1.28, "In 3d shift, eV": {"HSE06": 1.2, "r²SCAN": 1.14, "PBEsol": 1.06}, "parts_of_PBEsol's_shift_eV": {"initial_state": 0.96, "final_state": 0.1}, "change_eV": {"HSE06": 1.07, "r²SCAN": 1.01, "PBEsol": 0.93}, "parts_of_PBEsol's_change_eV": {"initial_state": 0.94, "final_state": -0.01}, "size_check_eV": 0.01}, {"atom": "O227", "which": "4.4 Å from the defect's centre", "place": "at interface 1", "bonds_angstrom": {"Al140": 1.767, "Al151": 1.792, "In41": 2.227, "In44": 2.465}, "iao_charge": -0.87, "O 1s shift, eV": {"HSE06": 1.55, "r²SCAN": 1.55, "PBEsol": 1.39}, "parts_of_PBEsol's_shift_eV": {"initial_state": 0.48, "final_state": 0.91}, "change_eV": {"HSE06": 1.79, "r²SCAN": 1.75, "PBEsol": 1.58}, "parts_of_PBEsol's_change_eV": {"initial_state": 1.36, "final_state": 0.22}, "size_check_eV": 0.2}, {"atom": "O114", "which": "1.6 Å from the defect's centre", "place": "0.7 Å into the amorphous Al₂O₃ from interface 1", "bonds_angstrom": {"Al147": 1.771, "Al143": 1.902, "In48": 2.109}, "bond_angles_degrees": [95, 104, 158], "iao_charge": -0.87, "O 1s shift, eV": {"HSE06": 1.96, "r²SCAN": 1.94, "PBEsol": 1.76}, "parts_of_PBEsol's_shift_eV": {"initial_state": 0.9, "final_state": 0.86}, "change_eV": {"HSE06": 1.33, "r²SCAN": 1.3, "PBEsol": 1.13}, "parts_of_PBEsol's_change_eV": {"initial_state": 0.91, "final_state": 0.22}, "size_check_eV": 0.04}], "near_atoms_angstrom": {"O114": [-1.48, -0.21, -0.5], "Al147": [-1.66, 1.03, 0.75], "In48": [-0.58, -1.27, -2.09], "O190": [2.33, 0.18, -0.94], "Al151": [2.23, -1.46, -0.43], "O172": [1.0, -2.33, -1.31], "O178": [-0.85, 1.65, 2.25], "Al143": [-2.55, -1.5, 0.39], "O115": [2.31, -1.48, 1.29], "O120": [-2.76, -0.1, 1.55], "O119": [-1.83, 2.67, 0.19], "Al138": [0.89, 2.08, 2.35], "O194": [0.39, 2.91, -1.45], "O188": [1.3, 2.92, 0.86], "In45": [1.58, 1.57, -2.47], "O97": [0.3, 0.09, -3.43], "O206": [-1.97, -2.73, -0.83], "O227": [3.69, -2.19, -1.18]}, "PBEsol's initial-state changes of the near atoms' lines, with no hole, eV": {"O114 1s": 0.91, "Al147 2p": 0.99, "In48 3d": 0.94, "O190 1s": 0.75, "Al151 2p": 0.74, "O172 1s": 1.07, "O178 1s": 1.07, "Al143 2p": 0.47, "O115 1s": 0.61, "O120 1s": 0.57, "O119 1s": 0.74, "Al138 2p": 0.61, "O194 1s": 0.31, "O188 1s": 0.63, "In45 3d": 0.36, "O97 1s": 0.62, "O206 1s": 0.53}}], "agreement_of_the_functionals_on_the_changes": {"margin": 0.1, "all methods": {"on_each_atom's_sign": {"agree": 4, "disagree": 0}, "on_each_pair's_order": {"agree": 4, "disagree": 0, "too_close_to_tell": 2}}, "r²SCAN against HSE06": {"on_each_atom's_sign": {"agree": 4, "disagree": 0}, "on_each_pair's_order": {"agree": 5, "disagree": 0, "too_close_to_tell": 1}, "mean_difference": -0.0475, "mean_absolute_difference_as_percent_of_the_mean_size": 3.5, "mean_absolute_difference_in_changes_between_atoms_as_percent_of_their_mean_size": 4.7}, "PBEsol against HSE06": {"on_each_atom's_sign": {"agree": 4, "disagree": 0}, "on_each_pair's_order": {"agree": 4, "disagree": 0, "too_close_to_tell": 2}, "mean_difference": -0.173, "mean_absolute_difference_as_percent_of_the_mean_size": 12.9, "mean_absolute_difference_in_changes_between_atoms_as_percent_of_their_mean_size": 11.6}}, "median minutes for one hole on 32 CPUs, with each functional starting from the last one's orbitals": {"PBEsol": 3.0, "r²SCAN": 4.0, "HSE06": 22.4}, "run_times": ["single points of the ground state in VASP, in PBEsol, then r²SCAN, then HSE06, 2 runs (229 to 230 atoms): 1,825 to 2,770 s each on 32 vCPUs (AMD EPYC).", "single points with a core hole in VASP, in PBEsol, then r²SCAN, then HSE06, 20 runs (229 to 230 atoms): 1,158 to 2,596 s each on 32 vCPUs (AMD EPYC, Intel Xeon)."]}